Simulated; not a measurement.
{"formula": "Zr2Cr4Ni3C3", "space_group": "C2/c", "property": "Bader charges", "method": {"name": "r²SCAN, with Bader's analysis of the density", "program": "our DFT code", "known_error": "In our tests on over 100 crystals, our DFT code's and VASP's mean charges of an element differed by 0.01 e in the median, and by about 0.3 e at most, in perchlorates, where our DFT code's match a calculation with all the electrons."}, "notes": ["A Bader charge is not an oxidation state: in a salt it's usually smaller, and in an alloy it also counts how the atoms share the space.", "Our own script averages the atoms' charges, and gives any maximum of the density on a bond between two like atoms of a non-metal or metalloid to those atoms.", "Electrons between the atoms, as in an electride, count as an atom's unless the density has a maximum there.", "The remaining notes are on the crystal's structure and ground state.", "r²SCAN puts the magnetic metals Cr, Fe and Co too low in energy beside many of their compounds, so one that has been made can seem unstable, most of all where that element is among its competing phases.", "r²SCAN can give a metal moments that are too large, or that the real one lacks, and can choose the wrong order."], "values": {"mean_charges_e": {"Zr": 1.77, "Cr": 0.95, "Ni": -0.78, "C": -1.67}, "mean_basin_volumes_Å3": {"Zr": 12.7, "Cr": 9.6, "Ni": 15.2, "C": 10.4}}, "structure": {"cell": {"a": 8.859, "b": 5.112, "c": 12.75, "beta": 103.75}, "sites": [["Zr", "8f", 0.04, 0.0817, 0.88], ["Cr", "8f", 0.111, 0.4081, 0.0819], ["Cr", "8f", 0.2263, 0.4208, 0.4185], ["Ni", "4e", 0, 0.4222, 0.25], ["Ni", "8f", 0.248, 0.1638, 0.2509], ["C", "4c", 0.25, 0.25, 0], ["C", "8f", 0.0862, 0.2579, 0.4999]], "relaxed_in": "r²SCAN", "starting_structure": "a calculated one from the Open Quantum Materials Database"}, "ground_state": {"method": "r²SCAN", "program": "our DFT code", "energy_above_hull_meV_per_atom": 65, "magnetic_order": "antiferromagnetic"}, "run_times": {"this_property": ["Our DFT code, r²SCAN single point with Bader charges (24 atoms, 320 k-points, spin-polarised): 17 min on 16 vCPUs (Intel Xeon)."]}}